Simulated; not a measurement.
{"subject": "β-Ga₂O₃ with B on 4.17% of the Ga sites (1.6×10²¹ cm⁻³)", "series": ["Dopants on 4.17% of the Ga sites of β-Ga₂O₃ (1.6×10²¹ cm⁻³)", "B on Ga in β-Ga₂O₃"], "host": {"name": "β-Ga₂O₃", "space_group": "C2/m", "conventional_vectors_ang": {"a": [12.256, 0.0, 0.005], "b": [0.0, 3.04, 0.0], "c": [-1.389, 0.0, 5.641]}, "about": "Its lattice was relaxed beforehand in our DFT code, with r²SCAN.", "conduction_edge_at": "Γ", "valence_edge_at": "a point 0.70 Å⁻¹ from Γ"}, "cell": {"about": "One neutral dopant in a periodic cell with the undoped lattice, so the dopants form an ordered array, all of them substitutional, with no pairs, clusters or compensating defects. It doesn't show whether so much can be dissolved, or how much of it would be active in a real sample. In particular, one neutral dopant can't form a negative DX centre by taking another's electron.", "formula": "Ga23O36B", "nearest_dopants_apart_ang": 8.7, "vectors_ang": [[4.74, 4.56, 5.643], [-4.74, 4.56, -5.643], [-7.517, 4.56, 5.638]]}, "structure": {"method": "r²SCAN in VASP 6.6.1 (our patched build), on a k-mesh of 3×3×3, through Γ, with our own optimiser. PBEsol first relaxed 7 starts with no symmetry in a cell of 60 atoms: the dopant on each of the 2 distinct sites, and on the best one or two, with its neighbours moved out or in, with a bond broken in either of two ways, and shaken. r²SCAN then relaxed the lowest few there, each with the symmetry that it nearly had, and the best once more with no symmetry and a bond stretched. A form with less symmetry is taken only if it's lower by about 0.03 eV. In r²SCAN, a dopant whose valence differs from the replaced atom's began with a moment, and unless one is given lost it, or was lower without it. A hybrid's own relaxation, which wasn't run, might trap a carrier that this leaves free.", "site": "Ga 4i, beside 4 O", "point_group": "m", "keeps_the_site's_symmetry": true, "dopant's_move_ang": 0.56, "bonds_ang": ["O 1.394", "O 1.421", "O 1.421", "O 2.518"], "the_replaced_atom's_bonds_ang": ["O 1.836", "O 1.841", "O 1.841", "O 1.869"], "atoms_near_the_dopant_ang": ["B 0.000 0.000 0.000", "O 0.689 0.000 1.212", "O -0.483 1.232 -0.517", "O -0.483 -1.232 -0.517", "O 1.808 0.000 -1.753", "O -2.894 0.000 0.198", "Ga 0.430 2.935 -0.355", "Ga 0.430 -2.935 -0.355", "Ga 0.518 1.527 2.570", "Ga 0.518 -1.527 2.570", "O -1.383 -1.504 2.247", "O -1.383 1.504 2.247", "Ga -2.496 -1.481 -0.986", "Ga -2.496 1.481 -0.986", "Ga -2.413 0.000 1.978", "O -2.333 0.000 -2.374", "O 0.866 3.024 1.422", "O 0.866 -3.024 1.422", "O 3.278 1.534 0.183", "O 3.278 -1.534 0.183", "O 0.014 -1.520 -3.361", "O 0.014 1.520 -3.361", "Ga 3.559 0.000 -0.981", "Ga -0.960 0.000 -3.666", "O 1.738 3.026 -1.660", "O 1.738 -3.026 -1.660", "Ga 1.937 1.470 -3.036", "Ga 1.937 -1.470 -3.036", "O 0.405 0.000 3.909", "O -2.721 -3.018 0.141", "O -2.721 3.018 0.141"], "other_forms": [{"energy_over_it_eV": 0.2, "site": "Ga 4i, beside 4 O", "point_group": "m", "keeps_the_site's_symmetry": true, "dopant's_move_ang": 0.07, "bonds_ang": ["O 1.519", "O 1.519", "O 1.530", "O 1.622"]}], "notes": ["Another site or form lies close, and the other methods might prefer it."]}, "lattice_strain": {"method": "r²SCAN in VASP 6.6.1 (our patched build): the doped cell's stress, less the undoped cell's and corrected for the plane waves' cutoff and the forces left on its atoms, over the host's stiffness. This is the strain that would free the cell, to first order, averaged over the dopant's orientations. It includes the free carriers' own effect. The bands below are at the undoped lattice, and the gap's further change is the undoped host's under this strain, in r²SCAN.", "known_error": "Against measured lattices, for 17 dopants in Si, Ge, diamond, GaAs, GaSb and two oxides, the median error in the strain over the dopants' density was 0.25 Å³, or 9%, with every sign right, which passed our check. In those oxides, Nb's in SrTiO₃ was 1% too large, and Sn's in In₂O₃ 37% too small. It has no layered host.", "mean_linear_strain_percent": -0.3, "by_axis_percent": {"along a": 0.436, "along b": -1.076, "normal to a and b": -0.261}, "linear_strain_over_the_dopants'_density_ang3": -1.89, "gap's_further_change_eV": 0.062}, "bands": {"method": "Each method is a self-consistent run in VASP 6.6.1 (our patched build) on the structure above, with a Gaussian smearing of 0.08 eV and no spin–orbit coupling. Our own script unfolds its orbitals by projecting them on the host's Bloch states. A doped cell's band edge is where most of the weight of the host's edge state has gone, so the dopant's own states may lie in the gap beyond it. Where the dopant splits degenerate states, an edge or valley is the mean of those that fold onto one k-point of the cell. Changes are from the same cell with no dopant, and an edge's own shift is against the mean potential at the cores of the host's atoms beyond the dopant's neighbours. A share on an atom is that of the weight within all the atoms' spheres. Carriers count as free where over half of their orbital (or 35%, if that gives a whole number of them) lies on the host's few states nearest the edge, or nearly all on its nearest dozen, and the edge itself holds some. Two filled orbitals that share one such state evenly count as one. The plane waves reach 430 eV, with the PAW files B_GW, Ga_d_GW and O_GW. The array folds host states near the conduction edge onto each other, and the dopant's self-consistent potential mixes them. The scattering potential is the root-mean-square matrix element between those that first become nearly level, about 1.21 eV from the edge and 0.67 Å⁻¹ apart, times the cell's volume. Where a second band is nearly level at the same wavevector, the mean includes the element with it too, which may be zero by symmetry. In the Born approximation the rate of scattering between them goes as its square. It isn't a mobility, and says nothing of scattering between other states. It's left out where the dopant mixes them strongly with further levels. Levels are from the doped cell's valence edge, and their ranges are over the k-points that were run. The dopant's own are the states with over a quarter of their weight on it, within the energies that were looked at.", "known_error": "For 11 isovalent dopants in tetrahedral hosts and In₂O₃, HSE06's change of gap, with the lattice free, always had the measured sign, and a median error of 0.02 eV, or 18% (15 to 34% in the meta-GGAs). It missed our check on the differences between one host's dopants. In our tests on F in ZnO and Al in Si, a cutoff of 620 eV with finer grids moved the meta-GGAs' change of gap, Fermi level and mass by at most 1%. For Al in 54 atoms of Si, a finer k-mesh moved HSE06's by 3%, 1% and under 1%. The array's shape matters. For 147 dopants in two shapes of cell, scaled to one concentration, r²SCAN's change of gap differed by a median of 0.012 eV (28% of it), and for one in ten by over 0.04 eV, or more than its own size. ", "HSE06, a screened hybrid": {"k_mesh": "2×2×2, shifted off Γ", "spin": "It was run without spin.", "outcome": "It gives no free carriers.", "undoped_gap_eV": 4.149, "gap_change_eV": -0.002, "conduction_edge": {"shift_eV": 0.034, "weight_kept_percent": 97, "on_the_dopant_percent": 0.7}, "valence_edge": {"shift_eV": 0.036, "weight_kept_percent": 74, "on_the_dopant_percent": 0.0, "split_between": [{"shift_eV": 0.051, "weight_percent": 65}, {"shift_eV": 0.203, "weight_percent": 8}]}, "gap_between_the_cell's_filled_and_empty_bands_at_the_k_points_run_eV": 3.978, "conduction_band_at_the_level_that_one_electron_for_each_dopant_would_reach": {"slope_over_the_undoped_band's": 0.98, "with_only_the_seven_nearest_put_down_to_the_array": 0.97, "with_the_array's_own_slowing": 0.96, "weight_kept_percent": 94, "on_the_dopant_percent": 0.6, "mostly_in_its_shell": "p", "on_the_replaced_atom_when_undoped_percent": 2.0}, "scattering_potential_for_electrons_eV_ang3": 68.0, "impurity_bands_in_the_gap": [{"mean_eV": 0.14, "range_eV": [0.06, 0.17], "filled_percent": 100, "on_the_dopant_percent": 0, "on_its_neighbours_percent": 56, "can_hold_electrons": 2}], "energies_looked_at_eV": [-1.1, 7.6], "notes": ["The cell's own gap is narrower than that between these edges, since other states lie between them."]}, "r²SCAN, a meta-GGA": {"k_mesh": "4×4×4, shifted off Γ", "spin": "It was run without spin.", "outcome": "It gives no free carriers.", "undoped_gap_eV": 2.964, "gap_change_eV": 0.005, "conduction_edge": {"shift_eV": 0.035, "weight_kept_percent": 97, "on_the_dopant_percent": 0.7}, "valence_edge": {"shift_eV": 0.03, "weight_kept_percent": 73, "on_the_dopant_percent": 0.0, "split_between": [{"shift_eV": -0.007, "weight_percent": 8}, {"shift_eV": 0.036, "weight_percent": 64}, {"shift_eV": 0.149, "weight_percent": 10}]}, "gap_between_the_cell's_filled_and_empty_bands_at_the_k_points_run_eV": 2.849, "conduction_band_at_the_level_that_one_electron_for_each_dopant_would_reach": {"slope_over_the_undoped_band's": 0.98, "with_only_the_seven_nearest_put_down_to_the_array": 0.97, "with_the_array's_own_slowing": 0.95, "weight_kept_percent": 94, "on_the_dopant_percent": 0.5, "mostly_in_its_shell": "p", "on_the_replaced_atom_when_undoped_percent": 2.0}, "scattering_potential_for_electrons_eV_ang3": 62.0, "impurity_bands_in_the_gap": [{"mean_eV": 0.1, "range_eV": [0.03, 0.12], "filled_percent": 100, "on_the_dopant_percent": 0, "on_its_neighbours_percent": 55, "can_hold_electrons": 2}], "energies_looked_at_eV": [-1.2, 6.5], "notes": ["The cell's own gap is narrower than that between these edges, since other states lie between them."]}, "TASK, a meta-GGA made for band gaps": {"k_mesh": "4×4×4, shifted off Γ", "spin": "It was run without spin.", "outcome": "It gives no free carriers.", "undoped_gap_eV": 4.058, "gap_change_eV": -0.007, "conduction_edge": {"shift_eV": 0.044, "weight_kept_percent": 97, "on_the_dopant_percent": 0.7}, "valence_edge": {"shift_eV": 0.05, "weight_kept_percent": 72, "on_the_dopant_percent": 0.0}, "gap_between_the_cell's_filled_and_empty_bands_at_the_k_points_run_eV": 3.873, "conduction_band_at_the_level_that_one_electron_for_each_dopant_would_reach": {"slope_over_the_undoped_band's": 0.98, "with_only_the_seven_nearest_put_down_to_the_array": 0.97, "with_the_array's_own_slowing": 0.95, "weight_kept_percent": 93, "on_the_dopant_percent": 0.5, "on_the_replaced_atom_when_undoped_percent": 2.2}, "scattering_potential_for_electrons_eV_ang3": 72.0, "impurity_bands_in_the_gap": [{"mean_eV": 0.16, "range_eV": [0.08, 0.18], "filled_percent": 100, "on_the_dopant_percent": 0, "on_its_neighbours_percent": 59, "can_hold_electrons": 2}], "energies_looked_at_eV": [-1.2, 7.6], "notes": ["The cell's own gap is narrower than that between these edges, since other states lie between them."]}, "LAK, a meta-GGA made for gaps and bonding": {"k_mesh": "4×4×4, shifted off Γ", "spin": "It was run without spin.", "outcome": "It gives no free carriers.", "undoped_gap_eV": 3.243, "gap_change_eV": -0.014, "conduction_edge": {"shift_eV": 0.021, "weight_kept_percent": 97, "on_the_dopant_percent": 0.7}, "valence_edge": {"shift_eV": 0.035, "weight_kept_percent": 75, "on_the_dopant_percent": 0.0, "split_between": [{"shift_eV": 0.042, "weight_percent": 68}, {"shift_eV": 0.179, "weight_percent": 8}]}, "gap_between_the_cell's_filled_and_empty_bands_at_the_k_points_run_eV": 3.083, "conduction_band_at_the_level_that_one_electron_for_each_dopant_would_reach": {"slope_over_the_undoped_band's": 0.98, "with_only_the_seven_nearest_put_down_to_the_array": 0.98, "with_the_array's_own_slowing": 0.95, "weight_kept_percent": 93, "on_the_dopant_percent": 0.5, "mostly_in_its_shell": "p", "on_the_replaced_atom_when_undoped_percent": 2.1}, "scattering_potential_for_electrons_eV_ang3": 64.0, "impurity_bands_in_the_gap": [{"mean_eV": 0.13, "range_eV": [0.05, 0.15], "filled_percent": 100, "on_the_dopant_percent": 0, "on_its_neighbours_percent": 57, "can_hold_electrons": 2}], "energies_looked_at_eV": [-1.2, 6.7], "notes": ["The cell's own gap is narrower than that between these edges, since other states lie between them."]}, "agreement": "The methods agree on the number of free carriers. At the undoped lattice the gap changes by no more than 0.01 eV in HSE06, r²SCAN and TASK, and narrows in LAK."}, "run_times": ["PBEsol relaxation of a doped cell in VASP, 7 runs (60 atoms): 230 to 869 s each on 8 vCPUs (AMD EPYC).", "r²SCAN relaxation of a doped cell in VASP, 3 runs (60 atoms): 1,247 to 1,808 s each on 32 vCPUs (AMD EPYC).", "r²SCAN stress of the doped cell in VASP (60 atoms): 1,282 s on 32 vCPUs (AMD EPYC).", "r²SCAN stress of the undoped cell in VASP (60 atoms): 1,383 s on 32 vCPUs (AMD EPYC).", "r²SCAN bands of the doped cell in VASP (60 atoms): 979 s on 32 vCPUs (Intel Xeon).", "r²SCAN bands of the undoped cell in VASP (60 atoms): 1,016 s on 32 vCPUs (AMD EPYC).", "TASK bands of the doped cell in VASP (60 atoms): 1,110 s on 32 vCPUs (AMD EPYC).", "TASK bands of the undoped cell in VASP (60 atoms): 1,125 s on 32 vCPUs (AMD EPYC).", "LAK bands of the doped cell in VASP (60 atoms): 1,047 s on 32 vCPUs (AMD EPYC).", "LAK bands of the undoped cell in VASP (60 atoms): 1,066 s on 32 vCPUs (AMD EPYC).", "HSE06 bands of the doped cell in VASP (60 atoms): 6,869 s on 32 vCPUs (Intel Xeon).", "HSE06 bands of the undoped cell in VASP (60 atoms): 4,177 s on 32 vCPUs (AMD EPYC)."]}